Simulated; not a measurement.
{"formula": "V3Ru4Ge", "space_group": "Pmmm", "property": "magnetic moments under pressure", "method": {"name": "r²SCAN, from cells of slightly less and more volume with the shape and atoms relaxed, at 0 K", "program": "dft", "known_error": "In our tests of r²SCAN on three strongly magnetic metals, the net moment's fall with pressure was within 12% of the measured one in two of them, but three times too small in YFe₂, and in 29 crystals whose d ln m/d ln V was 1 or more, another meta-GGA found no magnetic order in half, and typically differed by a factor of two in the rest."}, "notes": ["The remaining notes are on the crystal's structure and ground state.", "r²SCAN can give a metal moments that are too large, or that the real one lacks, and can choose the wrong order."], "values": {"log_moment_slope_with_log_volume": 3.9, "hydrostatic_bulk_modulus_GPa": 251}, "structure": {"cell": {"a": 3.004, "b": 4.213, "c": 8.475}, "sites": [["V", "1a", 0, 0, 0], ["V", "2r", 0, 0.5, 0.2454], ["Ru", "1f", 0.5, 0.5, 0], ["Ru", "1h", 0.5, 0.5, 0.5], ["Ru", "2s", 0.5, 0, 0.2534], ["Ge", "1c", 0, 0, 0.5]], "relaxed_in": "r²SCAN", "starting_structure": "a calculated one from the Alexandria database"}, "ground_state": {"method": "r²SCAN", "program": "dft", "energy_above_hull_meV_per_atom": 39, "magnetic_order": "ferromagnetic"}, "notes_on_the_results": {"notes": ["With 2% less and more volume (steps of 0.02 in ln V), and the shape and atoms relaxed, in the same magnetic order, the pressure changes by +5.26 and −4.76 GPa, which is a bulk modulus of 251 GPa. Each 1% of volume changes a by 0.34%, b by 0.33% and c by 0.33%.", "The integral of the spin density's size, which is 0.41 μB per atom, changes by −7.45% when squeezed and by +8.14% when stretched, so d ln m/d ln V is 3.90. The net moment changes by −0.116 and +0.118 μB per formula unit.", "The remaining notes are on the crystal's structure and ground state.", "Another structure of this formula, one built by analogy with a form of V₃Ru₄Si, in space group R-3m, lies 37 meV per atom below the crystal."]}, "run_times": {"this_property": ["r²SCAN relaxation in a fixed cell, 8 runs (8 atoms, 800 k-points, spin-polarised, 3 steps): 32 to 45 s each on 16 vCPUs, summing to 5.0 min."]}}